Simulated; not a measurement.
{"formula": "Sr2HfO4", "space_group": "I4/mmm", "property": "effective masses", "method": {"name": "r²SCAN without spin–orbit coupling or phonons, as the bare bands' conductivity masses, averaged over each edge's carriers at 300 K", "program": "The DFT code and BoltzTraP2 26.3.1", "known_error": "In our tests against HSE06 with spin–orbit coupling, r²SCAN's mean masses were 8% off for the electrons of 12 semiconductors and 13% off for the holes of nine, which were mostly too light."}, "notes": ["A carrier's mass is the harmonic mean over directions.", "The distance to the next band is the least at one k-point, among the states within 0.1 eV of the edge.", "Coordinates of k are in the reciprocal axes of the conventional cell.", "The remaining notes are on the crystal's structure and ground state.", "The gap in r²SCAN is typically 20 to 30% too narrow, by our tests."], "caution": "The crystal's structure or ground state is in some doubt; see the notes after the results.", "structure": {"cell": {"a": 4.09, "c": 12.745}, "sites": [["Sr", "4e", 0, 0, 0.3526], ["Hf", "2a", 0, 0, 0], ["O", "4c", 0, 0.5, 0], ["O", "4e", 0, 0, 0.1643]], "relaxed_in": "r²SCAN", "starting_structure": "a calculated one from the Materials Project"}, "values": {"electron_mass_mₑ": 0.54, "electron_masses_by_direction_mₑ": {"in the ab plane": 0.36, "along c": 23}, "electron_density_of_states_mass_mₑ": 1.2, "effective_density_of_conduction_states_at_300_K_per_cm3": 3.1e+19, "conduction_bottom_at": "Γ", "distance_to_the_next_conduction_band_eV": 0.29, "hole_mass_mₑ": 1.8, "hole_masses_by_direction_mₑ": {"in the ab plane": 2.7, "along c": 1.1}, "hole_density_of_states_mass_mₑ": 3.6, "effective_density_of_valence_states_at_300_K_per_cm3": 1.7e+20, "valence_top_at": "zone-boundary point k = (0.5, 0.5, 0)", "distance_to_the_next_valence_band_eV": 0.1}, "ground_state": {"method": "r²SCAN", "program": "dft", "energy_above_hull_meV_per_atom": 25, "magnetic_order": "none"}, "notes_on_the_results": {"notes": ["The remaining notes are on the crystal's structure and ground state.", "Another structure of this formula, one from the Materials Project in space group P4_2/ncm, lies 13 meV per atom below the crystal."]}, "run_times": {"this_property": ["r²SCAN single point with band energies, 5 runs (7 atoms, 100 k-points): from 6 s (bands at 1 k-point) to 18 s (bands at 245 k-points) on 4 vCPUs (AMD EPYC), summing to 56 s.", "r²SCAN single point with band energies, 2 runs (7 atoms, 100 k-points, bands at 320 k-points): 7 to 9 s each on 16 vCPUs (AMD EPYC).", "BoltzTraP2, band interpolation and Boltzmann transport (7 atoms, 5 bands, 710 irreducible k-points): 28 s on 4 vCPUs (Intel Xeon).", "Together these used 9.9 vCPU-minutes."]}}